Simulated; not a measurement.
{"formula": "MgAuZn", "space_group": "Cmcm", "property": "optical response and colour of a metal", "method": {"name": "r²SCAN", "program": "dft", "known_error": "In our tests on 21 metals, its reflectance near 633 nm missed the measured one by 4 percentage points in the median, but by 19 to 28 in copper, TiN and AuAl₂, and in an earlier test by 38 in VN."}, "notes": ["The spectrum is that of independent particles, without local fields or spin–orbit coupling. The free electrons' damping isn't calculated, but taken as 0.1 eV. The transitions between bands are smeared by 0.1 eV, and their lifetimes, which would smooth peaks and dips, are left out.", "A reflectance is a flat surface's at normal incidence, and the colour is that of its mirror reflection in daylight. They and ε are means over polarisations. The film is free-standing and has that mean ε, and the sunlight is AM1.5G. The sphere is far smaller than the wavelength, and a value for a range is a mean over photon energy. The dip is the lowest clear local minimum from 390 to 750 nm, and its place is only rough.", "r²SCAN puts the filled d bands of Au too high, so any transitions from them begin too low, in a true metal by some tenths of an eV.", "The lowest plasmon is taken as the first energy at which ε₁ rises through zero with an ε₂ under 2, or under 5 if that zero is sharp. The strongest peak of energy loss can lie far higher. Over 8 eV ε₁ often grazes zero, so the plasmon can be many eV wide, and another zero could have counted. Its energy hasn't been tested against measurement."], "caution": "The crystal's structure or ground state is in some doubt; see the notes after the results.", "structure": {"cell": {"a": 4.246, "b": 9.502, "c": 5.208}, "sites": [["Mg", "4c", 0, 0.2891, 0.25], ["Au", "4c", 0, 0.5953, 0.25], ["Zn", "4a", 0, 0, 0]], "relaxed_in": "r²SCAN", "starting_structure": "a calculated one from the Alexandria database"}, "values": {"unscreened_plasma_energy_of_free_electrons_eV": 7.18, "least_unscreened_plasma_energy_over_polarisations_eV": 5.32, "polarisation_of_plasmon_and_onset": "along a", "lowest_plasmon_eV": 10.11, "interband_onset_eV": null, "reflectance_percent": {"450 nm": 65, "550 nm": 74, "633 nm": 69, "650 nm": 68}, "permittivity_at_633_nm": {"ε1": -10, "ε2": 22}, "dip_in_reflectance": {"wavelength_nm": 670, "reflectance_percent": 68}, "interband_ε2": {"0.5 eV": 84, "0.75 eV": 36, "1 eV": 24, "1.25 eV": 16, "1.5 eV": 14, "2 eV": 22, "3 eV": 8.7, "5 eV": 3.4}, "plasmonic_quality_−ε1/ε2_at_633_nm": 0.47, "colour_CIELAB": {"L*": 88, "a*": -4, "b*": 5, "C*": 7}, "sunlight_absorbed_by_an_opaque_piece_percent": 25, "daylight_through_a_10_nm_film_percent": 21, "width_of_hyperbolic_range_eV": 0.0, "absorption_of_a_small_sphere_in_water_um2_per_um3": {"400 to 700 nm": 16, "700 to 1350 nm": 3.7}, "mean_interband_ε2_from_800_to_2500_nm": 30}, "ground_state": {"method": "r²SCAN", "program": "dft", "energy_above_hull_meV_per_atom": 0, "magnetic_order": "none"}, "notes_on_the_results": {"notes": ["The DFT code found the electrons' ground state again for the spectrum, with its own PAW datasets, at the structure that an earlier build had relaxed. The spectrum's ε₁ includes, at each photon energy, the part from the empty bands above those that are summed, and from the atoms' cores where their datasets allow that.", "The free electrons' plasma energy is 7.18 eV (8.1 along a, 5.3 along b and 7.8 along c). The plasmon is given for light polarised along a, where the crystal conducts best. With the transitions between bands, the lowest plasmon lies at 10.11 eV, where that polarisation's ε₁ rises through zero and ε₂, with the free electrons' part, is 1.7.", "Up to 8 eV, the mean ε₂ of the transitions between bands has a local peak of 22 at 2.0 eV. For light polarised along a, the ε₂ of the transitions between bands is already over 1 at 0.3 eV, the lowest energy that is looked at, so no onset is given. A clear window, in which it stays under 1 just above the plasmon, is looked for only where the plasmon lies under 5 eV.", "At 633 nm, by axis, ε is −19 + 18i along a, 0.59 + 33i along b and −12 + 16i along c. Depending on the polarisation, it reflects 76% along a, 61% along b and 69% along c, a contrast of 14 points by the unrounded values.", "The absorption of a small sphere of it in water has no strong, clear peak between 0.5 and 5 eV, but rises to 151 μm² per μm³ by 5 eV. The sphere's plasmon needs ε₁ near −3.5 and a small ε₂.", "From 1.48 eV to 1.97 eV, ε₁ is negative for one polarisation and positive for another. But to count as hyperbolic it has to be larger in size than ε₂ in both, and no such range is 0.05 eV wide. Within that stretch it comes nearest at 1.76 eV, where ε is −20 + 18i along a, 3.9 + 26i along b and −14 + 14i along c.", "ε₁ only grazes zero at the plasmon of 10.11 eV, so a small change in ε₁ would remove that crossing. At energies just above the plasmon it stays under 0.01, and it turns negative again at 10.22 eV. Its widest positive stretch after that is from 11.54 eV to the spectrum's end, at 21.37 eV.", "The remaining notes are on the crystal's structure and ground state.", "Learned potentials relaxed some other structures of this formula and put them higher, and DFT didn't calculate them, so one may still be lower."]}, "run_times": {"this_property": ["r²SCAN single point with independent-particle optics (6 atoms, 560 k-points, 33 empty bands, k·p interpolation between 280 of the k-points): 82 s on 16 vCPUs (Intel Xeon)."]}}